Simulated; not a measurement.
{"formula": "FeNi4", "space_group": "Immm", "property": "orbital make-up of the electronic states", "method": {"name": "r²SCAN, with Löwdin's projections of the states", "program": "our DFT code", "known_error": "In our tests on 61 crystals, our DFT code and VASP agreed within 0.05 eV on a centre and 1 point on a share nine times in ten, but another choice of orbitals often changes a share by 10 to 60% of itself, and typically moves a centre by 0.1 eV, or by 0.3 for an early metal's d and 0.7 for a metal's p."}, "notes": ["Our DFT code projects the states on free atoms' orbitals, made orthogonal by Löwdin's method, and our own script averages over energy, so counts and shares are approximate.", "A shell's centre is the mean energy of the middle 80% of its filled states, over all its element's atoms, and its marks are the means around their 10% and 90% points. Its count includes its share of the bonds, so a formally empty shell has one too.", "Energies are from the Fermi level, and states are counted down to −12 eV. A shell may have gaps between its marks, so its centre is a mean and needn't be a level. Weight in a distant band can pull a mark far out, and the centre too.", "Densities of states are of both spins, and are converged to about 5%, except beside narrow peaks and in dips. Those at the Fermi level are averaged over about 0.1 eV, so beside a steep edge they take in its tail.", "The rest of the states lies in shells that aren't named, such as most elements' outer s, or in no orbital, as between the atoms. Most metals' empty p shells aren't projected on, so their neighbours' counts and shares take in part of that weight.", "The remaining notes are on the crystal's structure and ground state.", "Another structure of this formula, one from Alexandria in space group I4/m, lies 8 meV per atom below the crystal.", "r²SCAN puts the magnetic metals Cr, Fe and Co too low in energy beside many of their compounds, so one that has been made can seem unstable, most of all where that element is among its competing phases.", "r²SCAN can give a metal moments that are too large, or that the real one lacks, and can choose the wrong order."], "values": {"filled_shells": {"Fe 3d": {"electrons_per_atom": 6.6, "centre_eV": -3.33, "lower_mark_eV": -5.3, "upper_mark_eV": -1.1}, "Ni 3d": {"electrons_per_atom": 8.8, "centre_eV": -2.39, "lower_mark_eV": -4.4, "upper_mark_eV": -0.9}}, "states_at_the_fermi_level_per_eV_per_atom": 0.93, "mean_states_per_eV_per_atom_in_ranges_from_the_fermi_level": {"−1.5 to 0 eV": 1.53, "−0.3 to 0 eV": 0.74, "0 to 0.3 eV": 1.07, "0 to 1.5 eV": 0.78}, "shares_at_the_fermi_level_percent": {"Ni 3d": 80, "Fe 3d": 10, "the rest": 10}, "states_at_the_fermi_level_per_eV_per_atom_of_its_element": {"Fe 3d": 0.47, "Ni 3d": 0.93}}, "structure": {"cell": {"a": 2.477, "b": 3.497, "c": 12.428}, "sites": [["Fe", "2a", 0, 0, 0], ["Ni", "4i", 0, 0, 0.2015], ["Ni", "4i", 0, 0, 0.3988]], "relaxed_in": "r²SCAN", "starting_structure": "a calculated one from the Alexandria database"}, "ground_state": {"method": "r²SCAN", "program": "our DFT code", "energy_above_hull_meV_per_atom": 52, "magnetic_order": "ferromagnetic"}, "notes_on_the_results": {"notes": ["Within 1.5 eV of the Fermi level the density of states, per eV and atom and averaged over about 0.1 eV, is highest (3.10) at −1.25 eV. Within 1.5 eV of the Fermi level it is lowest (0.57) at +0.90 eV."]}, "run_times": {"this_property": ["Our DFT code, r²SCAN single point with density of states (5 atoms, 14×14×14 k-mesh, 27×27×27 k-mesh for the density of states, spin-polarised): 98 s on 16 vCPUs (AMD EPYC)."]}}